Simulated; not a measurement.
{"title": "Diffusion of Sb through CoSi₂, by Si vacancies", "series": ["Guests in CoSi₂, on the Si site", "Sb in silicides, on a non-metal's site"], "method": "Plane-wave PAW DFT in our DFT code, in a neutral periodic cell of the ideal crystal, of fixed size, at 0 K, with no zero-point energy or spin–orbit coupling. The learned potential PET-OMat-S 1.0 proposed starting structures, and gives none of the values. r²SCAN relaxed them with quicker settings: a 2×2×2 k-mesh, a smearing of 0.2 eV, coarser grids, larger cores for a host's late metals, and plane waves that fade out around 390 eV. r²SCAN's energies are single points at those structures, on a 5×5×5 mesh (interpolated from a coarser one) with that cutoff at 510 eV and a search for lower electronic and magnetic states, and are extrapolated from a smearing of 0.1 eV to none. PBEsol, RPBE and optB86b-vdW gave single points on the coarse mesh, with spin only where r²SCAN has moments and with those structures stretched to each one's own lattice, and take r²SCAN's correction for the mesh.", "search": "The potential found 9 forms and tried 35 paths between them. r²SCAN then made 10 relaxations, screened the saddles that could matter by single points, and made 4 climbing-image elastic bands, from bent starts. No saddle's vibrations were calculated. The search allows one vacancy, within 4.8 Å of the guest, and at most one host atom on a wrong site, so it leaves out clusters of vacancies. This is diffusion through the perfect lattice, while in a real film grain boundaries are often much faster.", "definitions": "The migration barrier is the highest saddle of the lowest path found on which the guest can travel without end, over the defect's lowest form. The pair has to travel as a whole, so the vacancy must also get round the guest, or leave it and come back. A binding energy is positive where the two attract. The activation energies are the highest saddle over the lone guest on its site, with and without the cost of making the vacancy, and hold at low temperature while few guests are paired. But where a vacancy costs less than the binding energy, most guests on these sites are paired in equilibrium, so the one with equilibrium vacancies counts from the pair, and equals the migration barrier. Clusters aren't allowed for. A guest that prefers another sort of site has to pay that difference too. A removed host atom goes to a reservoir at either of two limits. Each is where the host meets that pure element (hexagonal close-packed Co; diamond-cubic Si) or, if that comes first, where the other element's vacancies cost nothing. Each method has its own limits, which are named as in r²SCAN. These are outer bounds, which ignore antisites, the host's other compounds and any that the guest would form. A relaxation volume is by how much the defect would swell a free crystal, and directions are on the conventional cell's three axes.", "known_errors": "Against measurements, the main method's activation energies with equilibrium vacancies, taken at a pure element's chemical potential or midway between the two and not at these records' narrower limits, were 51% off on average (2.25 eV, and at worst 101% too high, for Mo in MoSi₂) for 10 cases in TiC, ZrC, NbC, NiAl, MoSi₂, TiSi₂, CoSi₂ and TiN, and 9 were too high. That misses our mark for the values. The other functionals erred alike. The cell's size and the search's limits explain a part. The rest, which wasn't tested, is probably that real samples are off stoichiometry, and diffuse by clusters of defects or along boundaries. So diffusion in a real film may be many decades faster. The barrier wasn't checked apart from the other terms. In tests, a final mesh 1.6 times as dense moved 9 barriers by 0.01 eV on average (0.4% of their size, and 0.03 eV at most), and 21 vacancies' formation energies by 0.03 eV on average (1.4% of their size, and 0.13 eV at most). Cells of twice the size moved 14 barriers by 0.09 eV on average (3.0% of their size, and 0.39 eV at most), and 12 vacancies' formation energies by 0.07 eV on average (2.3% of their size, and 0.29 eV at most). VASP in our DFT code's place moved 7 barriers by 0.01 eV on average (0.3% of their size, and 0.02 eV at most), and 4 vacancies' formation energies by 0.01 eV on average (0.3% of their size, and 0.02 eV at most). The search can miss a lower path or form. Of 53 routes that a test searched again, twice as hard and with other potentials, 4 ended with a saddle or a resting form over 0.1 eV lower, and 2 with one that much higher, by up to 23% of the barrier. Binding energies are less sure in proportion. The denser mesh moved 7 of them by 0.03 eV on average (9% of their size, and 0.06 eV at most), and the larger cells moved 10 by 0.04 eV (10%, and 0.14 eV at most).", "doubts": ["Some of these results are doubtful; see the notes after them."], "host": {"name": "CoSi₂", "structure": "fluorite", "space_group": "Fm-3m (225)", "r²SCAN lattice constants, Å": [5.316, 5.316, 5.316], "r²SCAN bulk modulus, GPa": 197, "supercell": "192 sites, at least 15.04 Å from their images", "formation energy, eV per atom": {"r²SCAN": -0.41, "PBEsol": -0.58, "RPBE": -0.41, "optB86b-vdW": -0.45}, "r²SCAN mean Bader charges, e": {"Co": -1.16, "Si": 0.58}, "r²SCAN chemical potentials, in eV from the pure elements'": {"Co-rich": {"Co": 0.0, "Si": -0.62}, "Si-rich": {"Co": -1.23, "Si": 0.0}}}, "values": {"migration barrier, eV": {"PBEsol": 1.66, "RPBE": 1.58, "optB86b-vdW": 1.6}, "vacancy's formation energy, eV": {"against pure Si": {"r²SCAN": 2.34, "PBEsol": 2.58, "RPBE": 2.0, "optB86b-vdW": 2.21}, "Co-rich": {"r²SCAN": 1.73, "PBEsol": 1.71, "RPBE": 1.38, "optB86b-vdW": 1.54}, "Si-rich": {"r²SCAN": 2.34, "PBEsol": 2.58, "RPBE": 2.0, "optB86b-vdW": 2.21}}, "activation energy with equilibrium vacancies, eV": {"Co-rich": {"r²SCAN": 3.21, "PBEsol": 3.02, "RPBE": 2.62, "optB86b-vdW": 2.78}, "Si-rich": {"r²SCAN": 3.83, "PBEsol": 3.89, "RPBE": 3.24, "optB86b-vdW": 3.45}}, "binding energy of the lowest pair, eV": {"r²SCAN": 0.36, "PBEsol": 0.35, "RPBE": 0.34, "optB86b-vdW": 0.36}, "activation energy at a fixed concentration of vacancies, eV": {"PBEsol": 1.31, "RPBE": 1.24, "optB86b-vdW": 1.23}, "r²SCAN binding energy of a pair 4.6 Å apart, partly with the quicker settings, eV": 0.12, "the path's highest hop that moves the guest": {"in which": "the guest moves 2.41 Å", "its top over the lowest pair, eV": {"r²SCAN": 1.43, "PBEsol": 1.2, "RPBE": 1.15, "optB86b-vdW": 1.13}}, "directions": "That barrier is for travel in all three dimensions."}, "rates": {"about": "Each is log₁₀ of a rate in s⁻¹, as ν exp(−E/kT) with that functional's energy. ν is 6.4 THz, the frequency in a sine-shaped well of the limiting hop's r²SCAN height, length and mass. That leaves out the entropy and the number of equivalent hops, which can add two or more decades, and an error of 0.1 eV is 0.75 decades at 400 °C.", "one pair's passages over the highest saddle": {"100 °C": {"r²SCAN": -12.1, "PBEsol": -9.7, "RPBE": -8.5, "optB86b-vdW": -8.8}, "400 °C": {"r²SCAN": -1.0, "PBEsol": 0.3, "RPBE": 1.0, "optB86b-vdW": 0.8}, "800 °C": {"r²SCAN": 4.2, "PBEsol": 5.0, "RPBE": 5.4, "optB86b-vdW": 5.3}}}, "the lowest form, in r²SCAN": {"form": "The guest is on a site of Si, 0.12 Å from its centre. Empty site: Si (2.5 Å from the guest).", "guest's nearest atoms' distances, Å": {"Co": [2.38, 2.38, 2.44, 2.44], "Si": [2.75, 2.75, 2.76, 2.76, 2.82]}, "guest's Bader charge, e": 0.3, "guest's Bader volume, Å³": 19.1, "guest's moment, μB": 0.0, "relaxation volume, Å³": 5.4, "atoms around the guest (x y z from it, Å)": "Co 1.32 1.40 -1.40; Co 1.32 -1.40 1.40; Co -1.47 1.37 1.37; Co -1.47 -1.37 -1.37; Si -0.11 2.75 -0.01; Si -0.11 -0.01 2.75; Si -0.11 -2.75 0.00; Si -0.11 0.00 -2.75; Si -2.82 0.00 0.00"}, "the highest saddle, in r²SCAN": {"on a hop in which": "an atom of Si moves 2.77 Å", "that atom's nearest atoms' distances, Å": {"Co": [2.13, 2.14, 2.59, 2.6], "Si": [2.67, 2.68, 2.73]}, "guest's nearest atoms' distances, Å": {"Co": [2.4, 2.41, 2.45, 2.45], "Si": [2.74, 2.76, 2.77, 2.78, 2.84]}, "guest's Bader charge, e": 0.32, "guest's Bader volume, Å³": 18.9, "guest's moment, μB": 0.0, "relaxation volume, Å³": 6.8}, "path": {"about": "Energies here are r²SCAN's with the quicker settings, over form A, which is the lowest with the final ones. These hops can be repeated without end, and each round advances the guest by 1.88 Å along [1 1 0] on average.", "forms": {"A": {"energy, eV": 0.0, "form": "The guest is on a site of Si, 0.12 Å from its centre. Empty site: Si (2.5 Å from the guest)."}, "B": {"energy, eV": 0.29, "form": "The guest is on a site of Si, 0.04 Å from its centre. Empty site: Si (3.7 Å from the guest)."}}, "hops": [{"from": "A", "to": "B", "in which": "an atom of Si moves 2.77 Å", "top, eV": 1.82}, {"from": "B", "to": "A", "in which": "an atom of Si moves 2.77 Å", "top, eV": 1.82}, {"from": "A", "to": "A", "in which": "the guest moves 2.41 Å", "top, eV": 1.39}]}, "notes_on_the_results": {"doubts": ["A host atom's hop limits the path, and atoms can take wrong sites well under its top. Cycles with two host atoms on wrong sites weren't tried, so the barrier is an upper bound."]}, "run_times": ["r²SCAN relaxation of the perfect supercell, in our DFT code (192 atoms): 121 s on 16 vCPUs (AMD EPYC).", "r²SCAN single points at the full cutoff, on the fine mesh with a search for lower electronic states, and on the coarse mesh, in our DFT code, 2 runs (191 to 192 atoms): 898 to 1,051 s each on 32 vCPUs (AMD EPYC).", "single points in PBEsol, RPBE, optB86b-vdW, in our DFT code, 2 runs (191 to 192 atoms): 211 to 218 s each on 8 vCPUs (AMD EPYC).", "relaxations of a reference crystal or molecule in each functional, in our DFT code, 8 runs (2 to 8 atoms): 6 to 54 s each on 8 vCPUs (AMD EPYC).", "a search for forms and paths with the learned potential PET-OMat-S 1.0, which only proposes structures (191 atoms): 1,239 s on 8 vCPUs (AMD EPYC).", "a stretch of the search for the lowest path, which is many r²SCAN relaxations and elastic bands, in our DFT code (191 atoms): 158 s on one H100.", "r²SCAN single points at the full cutoff, on the fine mesh with a search for lower electronic states, and on the coarse mesh, in our DFT code, 4 runs (191 to 192 atoms): 62 to 67 s each on one H100.", "single points in PBEsol, RPBE, optB86b-vdW, in our DFT code, 2 runs (191 to 192 atoms): 12 to 25 s each on one H100.", "a search for single sites' forms with the learned potential PET-OMat-S 1.0, which only proposes structures, 2 runs (191 to 192 atoms): 83 to 312 s each on 4 vCPUs (AMD EPYC, Intel Xeon).", "r²SCAN relaxations of one site, in our DFT code, 2 runs (191 to 192 atoms): 148 to 213 s each on 8 vCPUs (AMD EPYC, AMD EPYC 9755)."]}